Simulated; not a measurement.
{"material": "amorphous SiO₂/largely crystalline HfO₂ with an oxide layer of 50% Ac and 50% Tl, at 3.6×10¹⁴ cations/cm²", "family": "thinner and thicker dipole layers between amorphous silica and largely crystalline hafnia", "design": {"dopant": "Ac", "codopant": "Tl", "share": 50, "cations": 4}, "added_cations_1e14_per_cm2": {"Ac": 1.81, "Tl": 1.81}, "method": "Learned potentials made this structure. NEP89 quenched the two films, and PET-MAD relaxed them, and then, with every mass set to 25 u, melted the middle of the stack at 5000 K, held it at 3200 K for 4.5 ps, cooled it to 1400 K in 9 ps and then to 100 K, and relaxed it. r²SCAN at 500 eV (PAW, Γ point, dipole correction) then relaxed it for up to 12 steps, towards 0.12 eV/Å. Atoms tagged 0 stayed where the potentials put them, and those tagged 2 moved as one body. The undoped stacks' and crystalline oxides' values were calculated beforehand in the DFT code, with the same PAW files. A threshold shift is the vacuum step of a blank, which is the same stack with a layer of HfO₂, less this stack's. The blank's layer has as many cations as this one. What HSE06 adds to the blank is taken from a blank with eight. No cell was tested for whether bonds still join the silica to the hafnia.", "check_against_measurements": "At this dose the method failed its check. With La, Al and Y, mean shifts from the blank were 0.165 V off, where predicting no shift gives 0.166, though the three came out in the measured order. From the stack with no layer, which wasn't the check's zero, they were 0.05 V off. The measured values were interpolated or scaled from other doses, and the other elements and quantities are unchecked at this one. No measured shift was compared for Ac. No measured shift was compared for Tl.", "limits": "There is no silicon channel, gate metal or fixed charge, and the layer was put at the interface by hand. The potentials have no explicit long-range electrostatics. PET-MAD's energies favour large dipoles more than r²SCAN's do, so it probably exaggerates differences between layers. The slab's free faces can set its gap. The melt's height is fixed by an assumed volume for each oxide, which the added thickness mostly repeats.", "note": "This is one small glass. Its step scatters from glass to glass by 0.6 to 1.2 V, depending on the layer, so only the mean of many is a prediction. A state's shares are as the DFT code divides it among the atoms, and another division would give other shares.", "zero_of_the_shifts": "The blank only adds HfO₂ to HfO₂, which should shift nothing, yet its vacuum step lies 0.21 ± 0.05 V from that of the stack with no layer, for an unknown cause. So the zero of these shifts is unsure by about that much, and those from the blank were mostly more negative than the measured ones.", "threshold_shift_of_all_cells_V": {"mean": -0.551, "standard_error": 0.073, "cells": 127, "mean_from_the_stack_with_no_layer": -0.332}, "r2SCAN": {"vacuum_step_hafnia_less_silica_eV": -0.39, "slab_gap_eV": 3.653, "highest_filled_state_shares": {"O": 0.66, "Si": 0.01, "Hf": 0.03, "Tl": 0.28, "Ac": 0.01}, "lowest_empty_state_shares": {"O": 0.4, "Si": 0.0, "Hf": 0.59, "Tl": 0.0, "Ac": 0.0}, "threshold_shift_V": -1.001, "largest_force_left_eV_per_angstrom": 0.519, "dopants": {"Ac": {"effective_coordination_number": 4.94, "oxygen_bond_angstrom": 2.483, "share_of_its_oxygens_on_Si": 0.5, "share_of_its_oxygens_on_Hf": 0.6}, "Tl": {"effective_coordination_number": 3.75, "oxygen_bond_angstrom": 2.666, "share_of_its_oxygens_on_Si": 0.64, "share_of_its_oxygens_on_Hf": 0.64}}, "Si_O_Si_bridges": 42, "oxygens_on_one_Si": 11, "O_O_bonds": 0}, "structure_from_the_learned_potentials": {"cell_angstrom": [10.5, 10.5, 29.0], "elements": "O O O O O O O O O O Si O O Si O Si O Si Si Si O O Si O Si Si O O O O O O O O O Si Si Si Si O O O O Si Si Si Si O O O O O O Si O Si Si Si O Si Si O O O Si O O O O O O O O O Hf O O Hf O O O O Hf Hf O Hf Hf O O O O O O O Hf Hf Hf O O O Hf O O O O Hf O O O O O Hf Hf O O O O Hf O O O Hf Hf O O Hf Hf O O O Hf O Hf O O Hf Hf O Hf O Hf O O O O Tl O O Ac O Tl Ac", "tags": "11111101011001100110110011000111111010000000110010101101010001010100000021221212222211112112111112211221111222121222221121212211222221111121221111111111", "positions_angstrom": [[2.165, 5.053, 11.884], [9.407, 8.202, 13.384], [9.564, 9.746, 11.183], [1.298, 0.631, 10.508], [10.039, 4.749, 11.051], [9.728, 4.505, 15.712], [4.453, 9.65, 7.142], [2.842, 3.564, 17.964], [8.537, 1.467, 6.694], [1.253, 3.114, 14.612], [5.255, 3.328, 14.287], [7.376, 3.233, 5.381], [0.946, 4.693, 7.382], [3.638, 4.368, 11.667], [5.715, 10.488, 10.876], [6.876, 3.673, 9.304], [5.668, 2.308, 6.906], [5.758, 9.16, 11.813], [1.858, 2.181, 10.659], [7.638, 4.477, 6.422], [7.519, 4.747, 10.348], [6.955, 2.127, 9.834], [7.037, 1.801, 6.166], [3.736, 7.984, 9.201], [4.258, 4.034, 17.336], [10.435, 10.3, 9.933], [4.227, 7.091, 6.794], [0.634, 2.072, 6.974], [2.06, 8.692, 7.276], [2.184, 0.783, 13.711], [5.31, 1.726, 14.245], [4.263, 5.548, 10.716], [10.017, 1.298, 13.415], [0.985, 2.791, 12.006], [1.752, 5.663, 15.462], [10.15, 5.696, 7.406], [0.654, 4.622, 14.942], [1.544, 3.213, 7.712], [5.978, 0.838, 9.553], [6.539, 0.26, 5.789], [0.088, 8.867, 9.108], [5.784, 6.479, 8.771], [7.687, 3.846, 7.92], [4.573, 2.698, 8.031], [8.788, 8.498, 11.922], [4.764, 6.904, 9.949], [0.469, 8.68, 7.526], [9.09, 5.178, 6.281], [8.713, 7.113, 11.039], [5.279, 3.87, 8.946], [5.571, 7.779, 11.002], [10.352, 9.984, 6.75], [3.318, 2.843, 11.046], [0.989, 1.808, 13.622], [9.738, 0.863, 8.881], [0.685, 4.487, 12.105], [5.798, 6.813, 7.164], [8.888, 5.648, 10.361], [4.536, 1.378, 8.987], [9.944, 0.983, 7.28], [3.575, 8.362, 7.612], [7.312, 9.055, 12.324], [6.461, 5.6, 6.335], [4.543, 3.797, 15.735], [6.073, 9.755, 7.005], [4.712, 9.242, 12.986], [9.519, 5.755, 8.899], [6.605, 8.215, 6.853], [3.15, 3.108, 7.371], [6.627, 10.364, 8.421], [1.504, 2.949, 9.299], [10.481, 7.232, 7.009], [4.597, 1.469, 21.802], [0.746, 0.075, 17.946], [1.094, 8.19, 23.192], [1.092, 9.444, 21.608], [6.146, 8.217, 19.451], [6.343, 5.606, 22.091], [7.275, 2.616, 16.549], [1.097, 6.719, 21.804], [6.343, 4.231, 23.562], [8.091, 9.446, 21.609], [9.844, 5.608, 22.092], [4.596, 2.939, 23.193], [7.2, 6.336, 15.168], [1.407, 4.281, 19.314], [9.684, 1.324, 18.114], [7.934, 0.078, 17.936], [8.094, 6.722, 21.801], [9.787, 1.507, 16.212], [2.763, 10.338, 19.912], [1.097, 4.193, 21.612], [9.336, 7.744, 16.486], [6.304, 0.332, 19.955], [2.52, 6.936, 16.918], [0.916, 9.399, 19.437], [4.592, 9.72, 19.328], [2.846, 1.791, 23.619], [2.844, 4.232, 23.57], [8.059, 2.514, 19.116], [8.05, 4.416, 19.524], [9.839, 1.793, 23.619], [2.846, 7.043, 23.619], [6.384, 5.483, 19.967], [5.408, 3.375, 18.259], [7.786, 4.579, 15.882], [0.316, 2.77, 18.873], [6.344, 9.483, 23.567], [8.095, 1.474, 21.793], [4.594, 6.721, 21.8], [7.02, 9.587, 15.203], [9.842, 0.356, 22.092], [4.716, 6.498, 19.394], [6.343, 7.04, 23.618], [9.844, 7.042, 23.618], [4.6, 9.446, 21.607], [4.591, 4.194, 21.61], [2.844, 0.357, 22.092], [9.469, 8.098, 19.413], [8.184, 5.398, 17.772], [1.093, 1.469, 21.808], [8.157, 8.003, 14.988], [4.596, 8.19, 23.191], [9.727, 0.084, 19.986], [2.844, 9.484, 23.56], [8.094, 2.94, 23.188], [6.467, 1.652, 18.123], [3.772, 8.042, 18.503], [8.094, 4.198, 21.606], [6.349, 1.79, 23.616], [8.093, 8.191, 23.193], [9.843, 4.234, 23.563], [6.346, 0.354, 22.091], [2.976, 5.638, 19.982], [4.457, 4.086, 13.033], [9.9, 6.698, 18.06], [7.889, 9.344, 19.529], [0.119, 5.074, 13.461], [1.094, 2.942, 23.196], [0.995, 5.502, 17.853], [2.845, 5.604, 22.096], [9.839, 9.484, 23.564], [9.85, 5.319, 19.894], [1.174, 7.905, 18.098], [4.954, 0.32, 17.679], [1.794, 8.665, 13.233], [4.278, 5.702, 17.524], [6.826, 3.788, 14.248], [8.07, 1.25, 14.647], [2.974, 8.292, 15.654], [2.157, 1.486, 16.652], [4.491, 10.125, 15.106]]}, "structure_after_r2SCAN": {"cell_angstrom": [10.5, 10.5, 29.0], "elements": "O O O O O O O O O O Si O O Si O Si O Si Si Si O O Si O Si Si O O O O O O O O O Si Si Si Si O O O O Si Si Si Si O O O O O O Si O Si Si Si O Si Si O O O Si O O O O O O O O O Hf O O Hf O O O O Hf Hf O Hf Hf O O O O O O O Hf Hf Hf O O O Hf O O O O Hf O O O O O Hf Hf O O O O Hf O O O Hf Hf O O Hf Hf O O O Hf O Hf O O Hf Hf O Hf O Hf O O O O Tl O O Ac O Tl Ac", "tags": "11111101011001100110110011000111111010000000110010101101010001010100000021221212222211112112111112211221111222121222221121212211222221111121221111111111", "positions_angstrom": [[1.961, 5.146, 11.438], [9.386, 8.26, 13.403], [9.458, 9.754, 11.146], [1.219, 0.677, 10.564], [9.795, 4.639, 11.069], [9.287, 4.985, 15.396], [4.453, 9.65, 7.142], [2.065, 4.104, 17.957], [8.537, 1.467, 6.694], [0.895, 3.425, 14.661], [4.755, 3.768, 14.439], [7.376, 3.233, 5.381], [0.946, 4.693, 7.382], [3.45, 4.48, 11.593], [5.797, 10.505, 10.9], [6.876, 3.673, 9.304], [5.668, 2.308, 6.906], [5.72, 9.179, 11.852], [1.779, 2.228, 10.714], [7.638, 4.477, 6.422], [7.415, 4.818, 10.308], [6.963, 2.129, 9.827], [7.037, 1.801, 6.166], [3.736, 7.984, 9.201], [3.545, 4.485, 17.368], [10.401, 10.301, 9.95], [4.227, 7.091, 6.794], [0.634, 2.072, 6.974], [2.06, 8.692, 7.276], [1.915, 1.08, 13.831], [4.931, 2.172, 14.419], [4.256, 5.579, 10.702], [9.709, 1.6, 13.492], [0.893, 2.903, 12.034], [1.337, 6.062, 15.517], [10.15, 5.696, 7.406], [0.335, 4.978, 14.885], [1.544, 3.213, 7.712], [5.978, 0.838, 9.553], [6.539, 0.26, 5.789], [0.088, 8.867, 9.108], [5.784, 6.479, 8.771], [7.687, 3.846, 7.92], [4.573, 2.698, 8.031], [8.758, 8.5, 11.944], [4.77, 6.926, 9.952], [0.469, 8.68, 7.526], [9.09, 5.178, 6.281], [8.691, 7.134, 11.027], [5.279, 3.87, 8.946], [5.566, 7.818, 10.996], [10.352, 9.984, 6.75], [3.245, 2.888, 11.09], [0.694, 2.066, 13.714], [9.738, 0.863, 8.881], [0.575, 4.588, 11.99], [5.798, 6.813, 7.164], [8.806, 5.674, 10.336], [4.536, 1.378, 8.987], [9.944, 0.983, 7.28], [3.575, 8.362, 7.612], [7.258, 8.975, 12.439], [6.461, 5.6, 6.335], [3.895, 4.232, 15.784], [6.073, 9.755, 7.005], [4.617, 9.326, 12.956], [9.519, 5.755, 8.899], [6.605, 8.215, 6.853], [3.15, 3.108, 7.371], [6.627, 10.364, 8.421], [1.504, 2.949, 9.299], [10.481, 7.232, 7.009], [4.09, 2.079, 21.833], [0.289, 0.956, 18.168], [0.588, 8.8, 23.223], [0.585, 10.054, 21.64], [5.66, 8.752, 19.494], [5.836, 6.215, 22.122], [6.785, 3.295, 16.682], [0.59, 7.328, 21.835], [5.836, 4.841, 23.593], [7.584, 10.056, 21.64], [9.337, 6.217, 22.122], [4.089, 3.548, 23.224], [6.795, 6.924, 15.193], [0.776, 4.959, 19.358], [9.08, 2.021, 18.218], [7.44, 0.696, 17.952], [7.587, 7.331, 21.832], [9.337, 2.195, 16.34], [2.282, 10.878, 19.937], [0.591, 4.803, 21.643], [8.939, 8.305, 16.39], [5.742, 0.89, 19.974], [2.024, 7.462, 17.044], [0.384, 10.074, 19.484], [4.088, 10.21, 19.332], [2.339, 2.401, 23.65], [2.337, 4.842, 23.601], [7.318, 3.054, 19.256], [7.72, 4.932, 19.545], [9.333, 2.402, 23.65], [2.339, 7.652, 23.65], [5.954, 5.997, 19.946], [4.58, 3.714, 18.32], [7.396, 5.169, 15.885], [-0.738, 3.734, 19.057], [5.837, 10.092, 23.598], [7.588, 2.084, 21.824], [4.088, 7.331, 21.831], [6.774, 10.125, 15.053], [9.335, 0.966, 22.123], [4.25, 6.954, 19.43], [5.836, 7.65, 23.649], [9.337, 7.652, 23.648], [4.093, 10.055, 21.638], [4.085, 4.803, 21.642], [2.337, 0.966, 22.122], [8.951, 8.803, 19.39], [7.829, 5.94, 17.768], [0.586, 2.079, 21.84], [7.835, 8.501, 14.813], [4.089, 8.8, 23.222], [9.174, 0.737, 20.042], [2.338, 10.093, 23.591], [7.587, 3.55, 23.219], [5.875, 2.208, 18.13], [3.303, 8.493, 18.523], [7.588, 4.808, 21.637], [5.842, 2.399, 23.647], [7.587, 8.8, 23.224], [9.336, 4.844, 23.594], [5.84, 0.963, 22.122], [2.429, 6.19, 20.007], [3.949, 4.386, 13.119], [9.383, 7.402, 18.067], [7.343, 9.975, 19.565], [0.186, 5.364, 13.295], [0.587, 3.552, 23.227], [0.45, 6.181, 17.87], [2.338, 6.214, 22.127], [9.332, 10.093, 23.595], [9.395, 6.104, 19.975], [0.687, 8.613, 18.118], [4.494, 0.706, 17.645], [1.661, 8.091, 13.382], [3.716, 6.133, 17.586], [6.272, 4.367, 14.369], [7.685, 1.86, 14.738], [2.515, 8.665, 15.655], [1.845, 1.821, 16.709], [4.083, 10.465, 14.95]]}, "run_times": ["melt and quench of 2 cells with the learned potential PET-MAD, 64 runs (152 atoms): 2,760 to 8,044 s each on 4 vCPUs (AMD EPYC).", "r²SCAN relaxation, 127 runs (152 atoms): 263 to 1,882 s each on 16 vCPUs (AMD EPYC, Intel Xeon).", "HSE06 single point, 4 runs (152 atoms): 665 to 1,235 s each on 16 vCPUs (AMD EPYC, Intel Xeon)."]}